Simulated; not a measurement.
{"formula": "KHgSnBr5", "space_group": "C2/c", "property": "Mössbauer parameters", "of": {"nucleus": "119Sn"}, "method": {"name": "r²SCAN+rVV10", "program": "dft", "known_error": "In our tests its isomer shifts missed 27 measured ones by 0.12 mm/s on average, and its splittings were typically a quarter off, and too large for tin(II)."}, "notes": ["The parameters are for atoms at rest. Velocities are for the γ ray of 23.87 keV. The splitting has the sign of eQVzz, for the excited level's tabulated quadrupole moment Q of −132 mb (Stone, IAEA, INDC(NDS)-0833, 2021).", "The isomer shift is against CaSnO₃ or SnO₂, from the density at the nucleus by a straight line that is fitted to the measured shifts of 27 sites. How well it ranks similar crystals hasn't been tested.", "Spin–orbit coupling is left out, which can move the gradients at and beside Hg and Sn. In our tests it moved some heavy elements' by next to nothing, and Bi's in Bi₂Se₃ by over half.", "The remaining notes are on the crystal's structure and ground state.", "The gap of a halide in r²SCAN+rVV10 is typically 25 to 35% too narrow, by our tests."], "structure": {"cell": {"a": 9.45, "b": 12.609, "c": 10.409, "beta": 112.94}, "sites": [["K", "4e", 0, 0.3545, 0.25], ["Hg", "4e", 0, 0.6821, 0.25], ["Sn", "4a", 0, 0, 0], ["Br", "4e", 0, 0.0968, 0.25], ["Br", "8f", 0.1352, 0.212, 0.6134], ["Br", "8f", 0.1774, 0.4405, 0.9601]], "relaxed_in": "r²SCAN+rVV10", "starting_structure": "a calculated one from the Alexandria database"}, "values": {"sites": {"Sn": {"isomer_shift_mm_per_s": 4.21, "quadrupole_splitting_mm_per_s": 0.6, "Vzz_1e21_V_per_m2": -7.28, "asymmetry": 0.09, "Vzz_axis": "towards a neighbouring Br"}}}, "ground_state": {"method": "r²SCAN+rVV10", "program": "dft", "energy_above_hull_meV_per_atom": 79, "magnetic_order": "none"}, "notes_on_the_results": {"notes": ["By Löwdin's projections, Sn's valence shell holds 1.95 s and 1.44 p electrons, of which the p orbital along the axis of Vzz holds 0.52 electrons, and the two across it 0.46 each on average. These counts move charge from anions to cations, so they compare only between sites with like neighbours, and to about 0.03 electron. In our tests an imbalance of under 0.2 electron followed the gradient poorly. In a few test crystals an s electron was worth about +3.6 mm/s of shift, and a p electron −0.4."]}, "run_times": {"this_property": ["r²SCAN+rVV10 single point with electric field gradients (16 atoms, 84 k-points): 16 s on 16 vCPUs (Intel Xeon).", "r²SCAN+rVV10 single point (16 atoms, 84 k-points): 22 s on 16 vCPUs (Intel Xeon).", "Together these used 10 vCPU-minutes."]}}